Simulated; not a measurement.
{"formula": "Cd4OS3", "space_group": "Pmn2_1", "property": "relaxed structure and formation energy", "method": {"name": "r²SCAN", "program": "dft", "known_error": "On compounds other than oxides and halides in our tests, it missed measured formation enthalpies by 0.06 eV per atom and volumes by 1.6% on average. Its competing phases and elements may have used one too. Put on one zero, their energies agreed within 0.13 meV per atom in nine of ten, but about one magnetic run in fifty ended in another state."}, "notes": ["A learned potential took the relaxation's first steps, and DFT finished it. No distortion of lower symmetry was looked for, except any that an order of spins or orbitals brings, so the crystal may be unstable against one.", "The hull is built from a list of measured and predicted phases of these elements, in the same method. Most of those were relaxed by a learned potential and then loosely by DFT, which in a few left the potential's cell as it was.", "A label such as Cd1 counts that element's sites, in the structure's order.", "The formation energy is relative to hcp Cd, O₂ molecules and orthorhombic S₈.", "Our list of phases has no other structure of this formula, so none was compared.", "The gap of an oxide of Zn, Cd, In or tetravalent Sn in r²SCAN is often half the real one."], "values": {"formation_energy_eV_per_atom": -0.884, "energy_above_hull_meV_per_atom": 37, "cohesive_energy_eV_per_atom": 2.88, "band_gap_eV": 1.14, "gap_is_direct": true, "least_direct_gap_eV": 1.14, "density_g_per_cm3": 5.13, "volume_Å3_per_atom": 22.73, "magnetic_order": "none", "dimensions_of_bonding": 3, "is_polar": true, "nearest_neighbours_Å": {"Cd–O": 2.21, "Cd–S": 2.52}, "neighbours": {"Cd1": "1 O at 2.21 Å and 3 S (2 at 2.54 and 1 at 2.55 Å) [CdOS₃ tetrahedron, angles 102 to 116°]", "Cd2": "1 O at 2.21 Å and 3 S (2 at 2.52 and 1 at 2.54 Å) [CdOS₃ tetrahedron, angles 102 to 115°]", "Cd3": "1 O at 2.21 Å and 3 S (1 at 2.54, 1 at 2.55 and 1 at 2.56 Å) [CdOS₃ tetrahedron, angles 102 to 114°]", "O": "4 Cd at 2.21 Å", "S1": "4 Cd (1 at 2.54, 1 at 2.55 and 2 at 2.56 Å)", "S2": "4 Cd (1 at 2.52, 2 at 2.54 and 1 at 2.55 Å)"}, "shortest_distances_of_other_pairs_Å": {"Cd–Cd": 3.57}, "lowest_mixture_of_other_formulas": [{"formula": "CdS", "space_group": "P6_3mc", "share_of_atoms": 0.75, "formation_energy_eV_per_atom": -0.81, "structure_is_from": "the Materials Project"}, {"formula": "CdO", "space_group": "Fm-3m", "share_of_atoms": 0.25, "formation_energy_eV_per_atom": -1.257, "structure_is_from": "the Materials Project"}], "energy_above_that_mixture_meV_per_atom": 37}, "structure": {"cell": {"a": 8.03, "b": 6.96, "c": 6.507}, "sites": [["Cd", "2a", 0, 0.1262, 0], ["Cd", "2a", 0, 0.8214, 0.4485], ["Cd", "4b", 0.2285, 0.6793, 0.0023], ["O", "2a", 0, 0.8263, 0.1096], ["S", "2a", 0, 0.1543, 0.6091], ["S", "4b", 0.2465, 0.3294, 0.1117]], "relaxed_in": "r²SCAN", "before_relaxation": {"source": "a calculated one from the Alexandria database", "space_group": "Pmn2_1", "cell": {"a": 8.124, "b": 7.039, "c": 6.593}, "sites": [["Cd", "2a", 0, 0.1285, 0], ["Cd", "2a", 0, 0.8233, 0.4518], ["Cd", "4b", 0.2294, 0.6781, 0.0026], ["O", "2a", 0, 0.8268, 0.1112], ["S", "2a", 0, 0.1556, 0.6107], ["S", "4b", 0.247, 0.3291, 0.1131]]}}, "notes_on_the_results": {"notes": ["Through its 1 O and 3 S, each Cd shares corners with 12 Cd (Cd–O/S–Cd 106 to 116°).", "The relaxed crystal is itself among the listed phases, one from Alexandria.", "No moments survive from a start with parallel spins.", "The band gap is direct, at Γ."]}, "run_times": {"relaxation_and_ground_state": ["The learned potential PET-MAD, first guess at the structure, which DFT may not use (16 atoms): 16 s on 4 vCPUs (Intel Xeon).", "r²SCAN single point, 2 runs (16 atoms): 39 s (36 k-points, spin-polarised) and 44 s (120 k-points) on 4 vCPUs (Intel Xeon).", "r²SCAN relaxation (16 atoms, 36 k-points, 4 steps): 10 s on 16 vCPUs (AMD EPYC).", "r²SCAN single point with band energies (16 atoms, 36 k-points, bands at 66 k-points): 14 s on 16 vCPUs (AMD EPYC).", "r²SCAN single point with band energies (16 atoms, 36 k-points, bands at 4 k-points): 19 s on 4 vCPUs (Intel Xeon).", "Together these used 14 vCPU-minutes."]}}